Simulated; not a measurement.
{"formula": "Tl3BiTe", "space_group": "P2_1/m", "property": "relaxed structure and formation energy", "method": {"name": "r²SCAN+rVV10", "program": "dft"}, "notes": ["A learned potential took the relaxation's first steps, and DFT finished it. No distortion of lower symmetry was looked for, except any that an order of spins or orbitals brings, so the crystal may be unstable against one.", "The hull is built from a list of measured and predicted phases of these elements, in the same method. Most of those were relaxed by a learned potential and then loosely by DFT, which in a few left the potential's cell as it was.", "Without spin–orbit coupling, which lowers free atoms of Tl, Pb, Bi and Po, the cohesive energy is too high.", "The states at the Fermi level are averaged over about 0.1 eV.", "A label such as Tl1 counts that element's sites, in the structure's order.", "The formation energy is relative to hcp Tl, rhombohedral Bi and trigonal Te.", "Our list of phases has no other structure of this formula, so none was compared."], "values": {"formation_energy_eV_per_atom": -0.18, "energy_above_hull_meV_per_atom": 33, "cohesive_energy_eV_per_atom": 2.6, "band_gap_eV": 0.0, "states_at_fermi_level_per_eV_per_atom": 0.06, "unenhanced_sommerfeld_coefficient_mJ_per_K2_per_mol_of_atoms": 0.14, "density_g_per_cm3": 9.31, "volume_Å3_per_atom": 33.89, "magnetic_order": "none", "formation_energy_with_spin_orbit_eV_per_atom": -0.148, "band_gap_with_spin_orbit_eV": 0.0, "states_at_fermi_level_with_spin_orbit_per_eV_per_atom": 0.1, "dimensions_of_bonding": 3, "is_polar": false, "nearest_neighbours_Å": {"Bi–Bi": 3.09, "Tl–Te": 3.17, "Tl–Bi": 3.28}, "neighbours": {"Tl1": "2 Te at 3.22 Å, 3 Bi (1 at 3.34 and 2 at 3.56 Å) and 3 Tl (2 at 3.72 and 1 at 3.74 Å)", "Tl2": "3 Te (1 at 3.17 and 2 at 3.32 Å) and 3 Tl (2 at 3.41 and 1 at 3.59 Å)", "Tl3": "3 Bi (1 at 3.28 and 2 at 3.50 Å), 2 Te at 3.35 Å and 4 Tl (2 at 3.41, 1 at 3.59 and 1 at 3.74 Å)", "Bi": "2 Bi at 3.09 Å and 6 Tl at 3.28 to 3.56 Å", "Te": "7 Tl at 3.17 to 3.35 Å"}, "lowest_mixture_of_other_formulas": [{"formula": "Tl2Te", "space_group": "C2/c", "share_of_atoms": 0.6, "formation_energy_eV_per_atom": -0.342, "structure_is_from": "the Materials Project"}, {"formula": "Tl3Bi", "space_group": "P6_3/mmc", "share_of_atoms": 0.267, "formation_energy_eV_per_atom": -0.031, "structure_is_from": "the Materials Project"}, {"formula": "Bi", "share_of_atoms": 0.133}], "energy_above_that_mixture_meV_per_atom": 33}, "structure": {"cell": {"a": 7.176, "b": 4.598, "c": 10.287, "beta": 93.34}, "sites": [["Tl", "2e", -0.0054, 0.25, 0.1416], ["Tl", "2e", 0.2372, 0.25, 0.5619], ["Tl", "2e", 0.4919, 0.25, 0.2712], ["Bi", "2e", 0.3644, 0.25, 0.9596], ["Te", "2e", 0.8308, 0.25, 0.6686]], "relaxed_in": "r²SCAN+rVV10", "before_relaxation": {"source": "a calculated one from the Alexandria database", "space_group": "P2_1/m", "cell": {"a": 7.42, "b": 4.631, "c": 10.546, "beta": 94.11}, "sites": [["Tl", "2e", 0.0041, 0.25, 0.142], ["Tl", "2e", 0.2262, 0.25, 0.5629], ["Tl", "2e", 0.4886, 0.25, 0.269], ["Bi", "2e", 0.3669, 0.25, 0.9591], ["Te", "2e", 0.8254, 0.25, 0.667]]}}, "notes_on_the_results": {"notes": ["The values with spin–orbit coupling rest on a further run, with no atom moved. All the others leave it out. In our tests on four compounds of Pb, formation energies lay 0.12 eV per atom below measured enthalpies on average without the coupling, and 0.03 below with it. The coupling's change in the states at the Fermi level is only rough, above all near a band's edge, since its tetrahedra aren't corrected for the bands' curvature. The states vary steeply with energy near the Fermi level, so their average can be far from the density at that level itself.", "Through their 2 Te, Tl1 and Tl3 each share edges with 2 Tl, and corners with 8 Tl (Tl–Te–Tl 83 to 164°). Through its 3 Te, Tl2 shares edges with 4 Tl, and corners with 10 Tl (Tl–Te–Tl 83 to 164°). That count leaves out Bi.", "The relaxed crystal is itself among the listed phases, one from Alexandria.", "No moments survive from a start with parallel spins.", "It has no gap, as the valence and conduction bands overlap, by at least 0.24 eV.", "With spin–orbit coupling it has no gap, as the valence and conduction bands overlap by at least 0.17 eV. Without it there is none, as they overlap by at least 0.24 eV. The two overlaps come from different k-points, so a change in them needn't all be the coupling's."], "on_the_method": {"known_error": "On compounds with a large volume per atom in our tests, it missed measured formation enthalpies by 0.06 eV per atom and volumes by 1.7% on average. Its competing phases and elements may have used any of our builds. Put on one zero, their energies agreed within 0.13 meV per atom in nine of ten, but about one magnetic run in fifty ended in another state."}}, "run_times": {"relaxation_and_ground_state": ["The learned potential PET-MAD, first guess at the structure, which DFT may not use (10 atoms): 11 s on 4 vCPUs (Intel Xeon).", "r²SCAN+rVV10 single point (10 atoms, 24 k-points, spin-polarised): 7 s on 16 vCPUs (AMD EPYC).", "r²SCAN+rVV10 single point, 2 runs (10 atoms, 96 k-points, light settings): 7 s and 23 s (spin-polarised) on 4 vCPUs (AMD EPYC).", "r²SCAN+rVV10 relaxation, 2 runs (10 atoms): 51 s (60 k-points, 10 steps) and 55 s (120 k-points, 7 steps) on 4 vCPUs (Intel Xeon).", "r²SCAN+rVV10 relaxation (10 atoms, 280 k-points, 5 steps): 21 s on 16 vCPUs (AMD EPYC).", "r²SCAN+rVV10 single point with band energies (10 atoms, 140 k-points, bands at 216 k-points): 18 s on 16 vCPUs (Intel Xeon).", "r²SCAN+rVV10 single point with band energies (10 atoms, 140 k-points, bands at 41 k-points): 34 s on 4 vCPUs (AMD EPYC 7R13).", "r²SCAN+rVV10 single point with density of states (10 atoms, 72 k-points, 576-point k-mesh for the density of states): 10 s on 16 vCPUs (AMD EPYC).", "r²SCAN+rVV10+SOC single point with density of states (10 atoms, 72 k-points, 576-point k-mesh for the density of states): 41 s on 16 vCPUs (AMD EPYC).", "r²SCAN+rVV10+SOC single point with band energies (10 atoms, 72 k-points, bands at 11 k-points): 16 s on 16 vCPUs (AMD EPYC).", "Together these used 42 vCPU-minutes."]}}